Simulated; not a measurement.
{"formula": "ThNBr", "space_group": "P4/nmm", "property": "point defect", "of": {"defect": "O on Br's site"}, "method": {"name": "HSE06 supercell at one k-point, with the atoms held where r²SCAN+rVV10 left them after a search in PBEsol, and corrected for its size", "program": "VASP 6.6.1, with our DFT code for the band gap and the permittivities, and pydefect 0.10.1 for the correction"}, "notes": ["Charges from +1 to −1 were calculated, in a supercell of 48 atoms whose images lie 11.2 Å apart. There, at one mean-value k-point, away from Γ, VASP relaxed eleven defect structures with PBEsol, and then, with r²SCAN+rVV10, the best at each charge that the defect held. A relaxation stops, often at its first step in the second functional, once it is predicted to gain under 4 meV more in the first or 8 meV in the second, and that gain is counted. One that runs out of steps may have up to 50 meV left. The size correction (after Kumagai and Oba) uses a static permittivity of 11 to 25 by axis.", "VASP then ran HSE06 on four of the defect's structures and on the perfect cell, with the atoms held. Those are the states that were stable in r²SCAN or might become so, and the hybrid hasn't tested any other charge. The valence-band top is the perfect cell's highest level, moved by r²SCAN's step from its k-point to the true top, and the gap of 3.6 eV is HSE06's by our DFT code. These values leave out spin–orbit coupling, which hardly changes the ground state's gap.", "Only the nearest neighbours are listed, so longer bonds may be left out.", "The remaining notes are on the crystal's structure and ground state.", "The gap in r²SCAN+rVV10 is typically 20 to 30% too narrow, by our tests."], "caution": "Some of these results are doubtful; see the notes after them.", "structure": {"origin_choice": 2, "cell": {"a": 4.093, "c": 7.585}, "sites": [["Th", "2c", 0.25, 0.25, 0.1514], ["N", "2a", 0.75, 0.25, 0], ["Br", "2c", 0.25, 0.25, 0.6334]], "relaxed_in": "r²SCAN+rVV10", "starting_structure": "a calculated one from the Materials Project"}, "values": {"host_band_gap_eV": 3.63, "stable_charges": [1, -1], "transition_levels": [{"charges": "+1/-1", "above_valence_band_eV": 1.21, "below_conduction_band_eV": 2.42}]}, "ground_state": {"method": "r²SCAN+rVV10", "program": "our DFT code", "energy_above_hull_meV_per_atom": 0, "magnetic_order": "none"}, "notes_on_the_results": {"notes": ["As the Fermi level rises through the gap, the defect's charge goes from +1 to −1. (+1/−1) lies 1.21 eV above the valence-band top and 2.42 eV below the conduction-band bottom. It takes more than one electron at once (negative U), and there the charge 0 lies 0.55 eV higher.", "Counting from the valence-band top, the study from r²SCAN+rVV10's energies, in the same gap, has (+1/−1) at 1.06 eV.", "At a charge of −1, it has 3 Th at 2.25 to 3.55 Å, 3 N at 2.65 to 3.18 Å and 2 Br at 3.43 Å, where Br had 6 Th at 3.32 to 3.93 Å, 4 N at 3.45 Å and 4 Br at 3.53 Å (of which 3 Th are now 3.87 to 4.42 Å away, 1 N is now 3.78 Å away and 2 Br are now 4.35 Å away), and lies 1.2 Å off the site. At a charge of +1, it has 4 N at 1.49 to 3.40 Å and 3 Th at 2.38 to 2.63 Å, where Br had 6 Th at 3.32 to 3.93 Å, 4 N at 3.45 Å and 4 Br at 3.53 Å (of which 3 Th are now 3.83 to 5.25 Å away and 4 Br are now 3.98 to 4.97 Å away), and lies 1.8 Å off the site.", "Much of the conduction-band bottom lies on Th, whose 5f levels r²SCAN+rVV10 misplaces, so the defect's levels are less sure than usual.", "HSE06 often makes so wide a gap too narrow, by a few tenths of an eV or, in the widest, by over 2 eV, so levels may lie further from one edge or both than is given, and one just inside the true gap may be missed.", "The remaining notes are on the crystal's structure and ground state.", "The crystal's strongest bonds, judged by their lengths, formed layers before its relaxation, and now form a three-dimensional network."], "on_the_method": {"known_error": "Only two deep acceptors' levels were checked, which were 0.06 and 0.13 eV deeper than measured."}}, "run_times": {"this_property": ["Our DFT code, r²SCAN single point, 2 runs (6 atoms): 5 s (64 k-points) and 7 s (294 k-points) on 4 vCPUs (AMD EPYC).", "Our DFT code, r²SCAN single point with band energies, 2 runs (6 atoms, 64 k-points): 6 s (bands at 10 k-points) and 8 s (bands at 67 k-points) on 4 vCPUs (AMD EPYC).", "Our DFT code, HSE06 single point with band energies (6 atoms, 64 k-points, bands at 1 k-point): 24 s on 16 vCPUs (AMD EPYC).", "Our DFT code, r²SCAN single point with band energies (6 atoms, 144 k-points, bands at 4 k-points): 8 s on 4 vCPUs (AMD EPYC).", "Our DFT code, r²SCAN DFPT Γ-point phonons, permittivity and Born charges with their ground state (6 atoms, 64 k-points, further k-points of its own for the field's response): 33 s on 4 vCPUs (AMD EPYC).", "pydefect, finite-size charge corrections, 15 runs: 2 to 3 s each on 4 vCPUs, summing to 34 s.", "Its runs, timed or not, include those on the perfect crystal, and the semilocal search for the defect's structures."]}}